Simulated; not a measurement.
{"formula": "Sb2S3", "space_group": "Pnma", "property": "Seebeck coefficient against doping and temperature", "of": {"carriers": "holes"}, "method": {"name": "Boltzmann equation at a constant relaxation time, on HSE06's bands with spin–orbit coupling, as our own script fitted them to its levels and r²SCAN's", "program": "Our DFT code and BoltzTraP2 26.3.1", "known_error": "In our only tests with gaps over 1 eV in r²SCAN, on three oxides and TiCoSb, whose gaps reach 2.2 eV, it fell short of all 14 measured coefficients, typically by a third. Our checks add no k-points between the lines that a note describes, so a value can occasionally be off by several times what they show, above all where many bands cross near an edge, as in a supercell."}, "notes": ["Each mass is that of one parabolic band with as many holes and the same conductivity or Seebeck coefficient.", "The values without an axis are for grains of all orientations side by side.", "While one sign of carrier conducts, the coefficient depends on how the relaxation time changes with energy, and not on its length. The second set of values has scattering in proportion to the density of states, which in doped crystals missed measurements by more, nearly always falling short, and sometimes had the wrong sign.", "Doping only moves the Fermi level in the static crystal's bands, which is crude at 10²¹ per cm³. Phonon drag and polarons are left out, and whether the crystal can be so doped or so heated isn't calculated.", "The remaining notes are on the crystal's structure and ground state.", "The gap in r²SCAN+rVV10 is typically 20 to 30% too narrow, by our tests."], "caution": "Some of these results are doubtful; see the notes after them.", "structure": {"cell": {"a": 11.479, "b": 3.842, "c": 11.215}, "sites": [["Sb", "4c", 0.0289, 0.25, 0.1732], ["Sb", "4c", 0.3526, 0.25, 0.965], ["S", "4c", 0.0496, 0.25, 0.6223], ["S", "4c", 0.2045, 0.25, 0.3091], ["S", "4c", 0.376, 0.25, 0.5608]], "relaxed_in": "r²SCAN+rVV10", "starting_structure": "a calculated one from the Materials Project"}, "values": {"net_doping_per_cm3": [1e+18, 1e+19, 1e+20, 1e+21], "seebeck_coefficient_microvolt_per_K": {"300 K": [474, 285, 149, 65], "600 K": [639, 443, 261, 120], "900 K": [724, 526, 333, 166]}, "seebeck_coefficient_with_scattering_by_density_of_states_microvolt_per_K": {"300 K": [387, 194, 26, 19], "600 K": [507, 310, 126, 29], "900 K": [589, 392, 201, 61]}, "seebeck_coefficient_by_axis_microvolt_per_K": {"a": {"300 K": [438, 246, 107, 71], "600 K": [611, 416, 243, 126], "900 K": [717, 520, 330, 175]}, "b": {"300 K": [487, 297, 157, 70], "600 K": [649, 453, 270, 126], "900 K": [731, 533, 339, 169]}, "c": {"300 K": [482, 294, 158, 53], "600 K": [637, 441, 256, 105], "900 K": [715, 517, 324, 155]}}, "conductivity_over_relaxation_time_1e18_per_ohm_m_s": {"300 K": [0.037, 0.36, 2.8, 18], "600 K": [0.023, 0.23, 2.1, 16], "900 K": [0.017, 0.17, 1.7, 14]}, "conductivity_over_relaxation_time_by_axis_1e18_per_ohm_m_s": {"a": {"300 K": [0.025, 0.24, 1.4, 7.9], "600 K": [0.012, 0.12, 0.99, 6.9], "900 K": [0.0082, 0.082, 0.78, 6.3]}, "b": {"300 K": [0.051, 0.5, 4.2, 28], "600 K": [0.035, 0.35, 3.3, 26], "900 K": [0.028, 0.28, 2.7, 23]}, "c": {"300 K": [0.034, 0.33, 2.7, 17], "600 K": [0.022, 0.22, 2.1, 14], "900 K": [0.016, 0.16, 1.6, 12]}}, "undoped_seebeck_coefficient_microvolt_per_K": {"900 K": -511}, "undoped_seebeck_coefficient_with_scattering_by_density_of_states_microvolt_per_K": {"900 K": -593}, "undoped_seebeck_coefficient_by_axis_microvolt_per_K": {"a": {"900 K": 290}, "b": {"900 K": -704}, "c": {"900 K": 22}}, "undoped_conductivity_over_relaxation_time_1e18_per_ohm_m_s": {"900 K": 0.00017}, "undoped_conductivity_over_relaxation_time_by_axis_1e18_per_ohm_m_s": {"a": {"900 K": 3.6e-05}, "b": {"900 K": 0.00039}, "c": {"900 K": 8.7e-05}}, "undoped_carriers_of_each_sign_per_cm3": {"900 K": 2600000000000000.0}, "fermi_level_below_the_valence_band_top_eV": {"300 K": [-0.07, -0.01, 0.07, 0.2], "600 K": [-0.23, -0.11, 0.01, 0.18], "900 K": [-0.43, -0.25, -0.07, 0.14]}, "conductivity_mass_in_electron_masses": {"300 K": [0.76, 0.79, 1.0, 1.6], "600 K": [1.2, 1.2, 1.3, 1.8], "900 K": [1.6, 1.6, 1.7, 2.0]}, "seebeck_mass_in_electron_masses": {"300 K": [0.86, 0.9, 1.3, 2.2], "600 K": [1.5, 1.6, 1.7, 2.2], "900 K": [2.0, 2.0, 2.1, 2.4]}, "highest_power_factor_over_relaxation_time_1e10_W_per_m_K2_s": {"300 K": 8.6, "600 K": 23, "900 K": 38}, "doping_at_that_power_factor_per_cm3": {"300 K": 6e+20, "600 K": 8e+20, "900 K": 1e+21}, "seebeck_coefficient_at_that_power_factor_microvolt_per_K": {"300 K": 88, "600 K": 134, "900 K": 166}, "with_a_coefficient_of_at_least_100_microvolt_per_K": {"highest_power_factor_over_relaxation_time_1e10_W_per_m_K2_s": {"300 K": 8.4}, "doping_at_that_power_factor_per_cm3": {"300 K": 4e+20}, "seebeck_coefficient_at_that_power_factor_microvolt_per_K": {"300 K": 100}}, "gap_of_these_bands_eV": 1.76}, "ground_state": {"method": "r²SCAN+rVV10", "program": "our DFT code", "energy_above_hull_meV_per_atom": 0, "magnetic_order": "none"}, "notes_on_the_results": {"notes": ["The bands are r²SCAN's, corrected by a fit to HSE06's own levels at 34 k-points. Near the edges the fit misses a point that is left out of it by about 5 meV, on average.", "The bands have a gap of 1.76 eV, against a gap of 1.43 eV in r²SCAN with spin–orbit coupling.", "Within 0.3 eV of their top, the valence bands have maxima at Γ (one valley), at the zone-boundary point k = (0.5, 0, 0) (one valley, 0.10 eV lower), at the zone-boundary point k = (0, 0, 0.5) (one valley, 0.17 eV lower) and at a point near k = (0, 0.43, 0) (2 valleys, 0.29 eV lower). Here k is in the reciprocal axes of the conventional cell. Valleys with a barrier of under 15 meV between them count as one. Where two bands cross, the interpolation can make the crossing look like a valley.", "The sums count the calculated bands' states within 1.2 eV of the band edges, with BoltzTraP2's limit on the Fermi function's argument (fd._FD_XMAX) set to 60. For the second set, our script finds the mean squared velocity at each energy in bins of 0.005 meV, on up to eight randomly shifted k-meshes.", "BoltzTraP2 interpolated the bands from 251 k-points that symmetry leaves distinct, and misses further points near the edges by about 2 meV. The crystal's lattice planes lie up to 11.5 Å apart, so each k-point near a band edge was put on a line of 12 across the zone, at right angles to those planes. As a check, the sums were repeated with lines of half as many, and with a Fourier series that is smoother from one line to the next, each time with other random shifts. That changes the given tables of Seebeck coefficients and conductivities by 4% or less, with a coefficient's size taken as at least 86 μV/K and at most 500.", "The undoped values hang on the gap, and the coefficient above all on the assumption that electrons and holes have the same relaxation time. At 900 K they hold only for a perfect crystal, since a real one's defects can outnumber so few carriers. At 300 and 600 K so few carriers cross the gap that they aren't given.", "The highest power factor is sought among the dopings of 10¹⁷ to 10²¹ per cm³ that give the coefficient the carriers' own sign, and leave the Fermi level within 0.5 eV of the gap. At 900 K it is still rising at one of those limits. At 300 K its coefficient is under 100 μV/K in size, so the carriers' own conduction of heat would leave a poor thermoelectric.", "The remaining notes are on the crystal's structure and ground state.", "The crystal's relaxation began in space group Pmn2_1 with 20 atoms in the primitive cell, and ended within 0.03 Å of the higher symmetry of space group Pnma.", "Only estimates put some other structures of this formula higher, so one may still be lower. They rest partly on a stored DFT result in ABINIT's r²SCAN, shifted by a fit to the scale of our DFT code's r²SCAN+rVV10, and partly on a structure that a learned potential relaxed, and DFT didn't."]}, "run_times": {"this_property": ["Our DFT code, r²SCAN single point, 2 runs (20 atoms): 13 s (20 k-points) and 20 s (90 k-points) on 4 vCPUs (AMD EPYC).", "Our DFT code, r²SCAN single point with band energies (20 atoms, 20 k-points, bands at 59 k-points): 11 s on 16 vCPUs (AMD EPYC).", "Our DFT code, r²SCAN single point with band energies, 4 runs (20 atoms, 20 k-points): from 13 s (bands at 4 k-points) to 18 s (bands at 16 k-points) on 4 vCPUs (AMD EPYC), summing to 62 s.", "Our DFT code, r²SCAN+SOC single point with band energies, 7 runs (20 atoms, 20 k-points): from 36 s (bands at 24 k-points) to 3.1 min (bands at 58 k-points) on 16 vCPUs, summing to 11 min.", "Gaussian-process model of a hybrid's correction to the bands, 3 runs: 1 to 2 s each on 4 vCPUs (AMD EPYC), summing to 5 s.", "Our DFT code, HSE06+SOC single point with band energies, 3 runs (20 atoms, 6 k-points, light settings): from 4.1 min to 4.8 min (both of those: bands at 9 k-points) on 32 vCPUs (AMD EPYC), summing to 13 min.", "BoltzTraP2, band interpolation and Boltzmann transport, 3 runs (20 atoms, 16 bands): from 8 s (188 irreducible k-points) to 11 s (251 irreducible k-points) on 4 vCPUs (AMD EPYC), summing to 30 s.", "BoltzTraP2, band interpolation and search for valleys (20 atoms, 16 bands, 142 irreducible k-points): 3 s on 4 vCPUs (AMD EPYC).", "Together these used 10 vCPU-hours."]}}